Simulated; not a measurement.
{"formula": "Ca3Mg2Sn4", "space_group": "C2/m", "property": "optical response and colour of a metal", "method": {"name": "r²SCAN", "program": "dft", "known_error": "In our tests on 21 metals, its reflectance near 633 nm missed the measured one by 4 percentage points in the median, but by 19 to 28 in copper, TiN and AuAl₂, and in an earlier test by 38 in VN."}, "notes": ["The spectrum is that of independent particles, without local fields or spin–orbit coupling. The free electrons' damping isn't calculated, but taken as 0.1 eV. The transitions between bands are smeared by 0.1 eV, and their lifetimes, which would smooth peaks and dips, are left out.", "A reflectance is a flat surface's at normal incidence, and the colour is that of its mirror reflection in daylight. They and ε are means over polarisations. The film is free-standing and has that mean ε, and the sunlight is AM1.5G. The sphere is far smaller than the wavelength, and a value for a range is a mean over photon energy.", "The lowest plasmon is taken as the first energy at which ε₁ rises through zero with an ε₂ under 2, or under 5 if that zero is sharp. The strongest peak of energy loss can lie far higher. Over 8 eV ε₁ often grazes zero, so the plasmon can be many eV wide, and another zero could have counted. Its energy hasn't been tested against measurement."], "values": {"unscreened_plasma_energy_of_free_electrons_eV": 2.48, "least_unscreened_plasma_energy_over_polarisations_eV": 1.58, "polarisation_of_plasmon_and_onset": "in the direction in which the crystal conducts best", "lowest_plasmon_eV": 12.31, "interband_onset_eV": null, "reflectance_percent": {"450 nm": 54, "550 nm": 53, "633 nm": 51, "650 nm": 50}, "permittivity_at_633_nm": {"ε1": 15, "ε2": 23}, "interband_ε2": {"0.5 eV": 3.8, "0.75 eV": 7.2, "1 eV": 10, "1.25 eV": 12, "1.5 eV": 15, "2 eV": 24, "3 eV": 19, "5 eV": 5.2}, "colour_CIELAB": {"L*": 78, "a*": -1, "b*": -1, "C*": 1}, "sunlight_absorbed_by_an_opaque_piece_percent": 52, "daylight_through_a_10_nm_film_percent": 18, "width_of_hyperbolic_range_eV": 0.05, "absorption_of_a_small_sphere_in_water_um2_per_um3": {"400 to 700 nm": 10, "700 to 1350 nm": 2.9}, "mean_interband_ε2_from_800_to_2500_nm": 10}, "structure": {"cell": {"a": 12.593, "b": 4.616, "c": 9.121, "beta": 107.09}, "sites": [["Ca", "2a", 0, 0, 0], ["Ca", "4i", 0.3896, 0, 0.2991], ["Mg", "4i", 0.3004, 0, 0.6252], ["Sn", "4i", 0.0735, 0, 0.3972], ["Sn", "4i", 0.296, 0, 0.9362]], "relaxed_in": "r²SCAN", "starting_structure": "a calculated one from the Alexandria database"}, "ground_state": {"method": "r²SCAN", "program": "dft", "energy_above_hull_meV_per_atom": 43, "magnetic_order": "none"}, "notes_on_the_results": {"notes": ["The free electrons' plasma energy is 2.48 eV (3.0 at 31° from a, 2.7 along b and 1.6 at 48° from c). The plasmon is given for light polarised in the direction in which the crystal conducts best. That polarisation's ε₁ first rises through zero at 0.52 eV, but with an ε₂ of 12 that is too damped to count as a plasmon. The lowest zero that is sharp, or has little loss, is the plasmon at 12.31 eV.", "Up to 8 eV, the mean ε₂ of the transitions between bands has a local peak of 24 at 2.2 eV. For light polarised in the direction in which the crystal conducts best, the ε₂ of the transitions between bands is already over 1 at 0.3 eV, the lowest energy that is looked at, so no onset is given. A clear window, in which it stays under 1 just above the plasmon, is looked for only where the plasmon lies under 5 eV.", "At 633 nm, depending on the polarisation, the reflectance runs from 48 to 55%, a contrast of 7 points.", "The absorption of a small sphere of it in water has no strong, clear peak between 0.5 and 5 eV, but rises to 106 μm² per μm³ by 5 eV. The sphere's plasmon needs ε₁ near −3.5 and a small ε₂.", "From 0.44 eV to 0.49 eV the crystal is hyperbolic: ε₁ is negative for one polarisation and positive for another, and in both larger in size than ε₂. The loss matters least at 0.47 eV, where ε is −11 + 8.9i along b and 7.9 + 6.0i at 45° from c. Its lower end is set by the positive ε₁, and just beyond it ε is 6.1 + 6.4i at 44° from c. Its upper end is set by the negative ε₁, and just beyond it ε is −7.5 + 7.7i along b."]}, "run_times": {"this_property": ["r²SCAN single point with independent-particle optics (9 atoms, 240 k-points, 120-point k-mesh for the optics, 139 bands, k·p interpolation between the k-points): 64 s on 4 vCPUs (AMD EPYC)."]}}